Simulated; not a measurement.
{"formula": "Sc3FeGa3Sn2", "space_group": "P-62m", "property": "electric field gradients and quadrupole couplings", "method": {"name": "r²SCAN", "program": "dft", "known_error": "In our tests on 74 crystals, none a known magnet or with a U, 83 quadrupole couplings lay typically 10% from the measured ones, but small ones can be far off, and in four salts with nearly degenerate d orbitals Fe's Mössbauer splittings were mostly 1.6 to 3 times too large."}, "notes": ["The gradients are for atoms at rest. Vzz is the tensor's principal value of largest size. A coupling is the size of eQVzz/h, for the isotope's tabulated quadrupole moment Q (Stone, IAEA, INDC(NDS)-0833, 2021).", "Spin–orbit coupling is left out, which can move the gradients at and beside Sn. In our tests it moved some heavy elements' by next to nothing, and Bi's in Bi₂Se₃ by over half.", "The gradients are those of the magnetic state, whose order, uneven filling of the orbitals or slight distortion can give a site a gradient or an asymmetry that the structure's symmetry forbids. Where it makes a site's atoms differ, the largest is given. An NQR line leaves out the hyperfine field of that order, which would split it.", "The remaining notes are on the crystal's structure and ground state.", "r²SCAN puts the magnetic metals Cr, Fe and Co too low in energy beside many of their compounds, so one that has been made can seem unstable, most of all where that element is among its competing phases.", "r²SCAN can give a metal moments that are too large, or that the real one lacks, and can choose the wrong order."], "caution": "Some of these results are doubtful; see the notes after them.", "structure": {"cell": {"a": 7.015, "c": 4.066}, "sites": [["Sc", "3f", 0.3706, 0, 0], ["Fe", "1a", 0, 0, 0], ["Ga", "3g", 0.7789, 0, 0.5], ["Sn", "2d", "1/3", "2/3", 0.5]], "relaxed_in": "r²SCAN", "starting_structure": "a calculated one from the Alexandria database"}, "values": {"sites": {"Sc": {"Vzz_1e21_V_per_m2": -1.17, "asymmetry": 0.58, "isotope": "45Sc", "quadrupole_coupling_size_MHz": 6.24, "highest_NQR_line_MHz": 1.29}, "Fe": {"Vzz_1e21_V_per_m2": 1.63, "asymmetry": 0.0}, "Ga": {"Vzz_1e21_V_per_m2": -10.1, "asymmetry": 0.19, "Vzz_axis": "along c", "isotope": "69Ga", "quadrupole_coupling_size_MHz": 41.8, "highest_NQR_line_MHz": 21.0}, "Sn": {"Vzz_1e21_V_per_m2": -11.4, "asymmetry": 0.0}}}, "ground_state": {"method": "r²SCAN", "program": "dft", "energy_above_hull_meV_per_atom": 82, "magnetic_order": "antiferromagnetic"}, "notes_on_the_results": {"notes": ["By Löwdin's projections, Ga's p orbital along the axis of Vzz holds 1.00 electrons, and the two across it 0.71 each on average. These counts move charge from anions to cations, so they compare only between sites with like neighbours, and to about 0.03 electron. In our tests such counts followed large changes of a gradient, but not always those of about 10%.", "At Sc, Fe and Sn, a coarser mesh of k-points may change the gradient by up to a quarter, or by 0.04 × 10²¹ V/m² where it is small."]}, "run_times": {"this_property": ["r²SCAN single point with electric field gradients, 2 runs (18 atoms, spin-polarised): 48 s (294 k-points) and 82 s (648 k-points) on 16 vCPUs (AMD EPYC).", "r²SCAN single point (18 atoms, 294 k-points, spin-polarised): 62 s on 16 vCPUs (AMD EPYC).", "Together these used 51 vCPU-minutes."]}}